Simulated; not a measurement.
{"formula": "TiMo3B4", "space_group": "Amm2", "property": "plasma frequency and Fermi velocity", "method": {"name": "r²SCAN", "program": "The DFT code and BoltzTraP2 26.3.1", "known_error": "In our tests on 28 metals, its plasma frequencies missed the measured ones by 13% in the median and were mostly too high, most of all in the magnets Fe and FeSn, at 1.7 and 2.6 times the measured."}, "notes": ["BoltzTraP2 interpolated the bands from 404 irreducible k-points. The sums over the Fermi surface are at 300 K, without spin–orbit coupling. The plasma frequency is Drude's, unscreened. All electrons are taken to have one mean free path λ, which isn't calculated. Correlations that make electrons heavier are left out."], "structure": {"cell": {"a": 6.154, "b": 3.161, "c": 8.44}, "sites": [["Ti", "2a", 0, 0, 0], ["Mo", "2b", 0.5, 0, 0.004], ["Mo", "4c", 0.25, 0, 0.2939], ["B", "2a", 0, 0, 0.7051], ["B", "2b", 0.5, 0, 0.7092], ["B", "4c", 0.2474, 0, 0.5875]], "relaxed_in": "r²SCAN", "starting_structure": "a calculated one, made by putting other elements into a structure from the Materials Project or the Crystallography Open Database and relaxing it with the learned potential PET-OMat"}, "values": {"plasma_frequency_eV": 5.0, "rms_fermi_velocity_1e5_m_per_s": 4.59, "resistivity_times_mean_free_path_1e-16_ohm_m2": 9.85, "lowest_plasma_frequency_eV": 4.93, "highest_plasma_frequency_eV": 5.05, "resistivity_times_mean_free_path_along_best_axis_1e-16_ohm_m2": 9.22, "resistivity_times_mean_free_path_along_worst_axis_1e-16_ohm_m2": 10.2}, "ground_state": {"method": "r²SCAN", "program": "dft", "energy_above_hull_meV_per_atom": 5, "magnetic_order": "none"}, "notes_on_the_results": {"notes": ["The plasma frequency is 5.05 eV along c, 5.02 along b and 4.93 along a, with a root mean square of 5.00. On their own k-mesh, these sums have 0.47 states per eV and atom at the Fermi level.", "The resistivity times λ is 9.22 × 10⁻¹⁶ Ω m² along c, 10.2 along b and 10.2 along a, with a harmonic mean of 9.85."]}, "run_times": {"this_property": ["r²SCAN single point with band energies (8 atoms, 540 k-points, bands at 168 k-points): 15 s on 4 vCPUs (AMD EPYC).", "r²SCAN single point with band energies, 2 runs (8 atoms, 540 k-points): 7 s (bands at 404 k-points) and 9 s (bands at 320 k-points) on 16 vCPUs (AMD EPYC).", "BoltzTraP2, band interpolation and Boltzmann transport, 2 runs (8 atoms, 5 bands): 7 s (168 irreducible k-points) and 7 s (404 irreducible k-points) on 4 vCPUs (AMD EPYC).", "Together these used 6.2 vCPU-minutes."]}}